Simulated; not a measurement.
{"formula": "Hg2Ge2As3P", "space_group": "C2", "property": "Seebeck coefficient against doping and temperature", "of": {"carriers": "holes"}, "method": {"name": "Boltzmann equation at a constant relaxation time, on HSE06's bands with spin–orbit coupling, as our own script fitted them to its levels and r²SCAN's", "program": "The DFT code and BoltzTraP2 26.3.1", "known_error": "In our tests on five undoped semimetals at 300 K, it had the wrong sign in two, and missed the measured coefficients by 8 to 79 μV/K, while it gave another, Fe₂VAl, a false gap of about 1 eV. In later tests with the DFT code on ScAs and WSi₂, whose bands overlap by over 1 eV, it had the right signs, and missed their small coefficients by up to 7 μV/K. In our tests on 16 doped crystals with gaps under 1 eV in r²SCAN, it missed 66 measured coefficients by 20 μV/K in the median, and nine in ten by under 70."}, "notes": ["BoltzTraP2 interpolated the bands from 619 k-points that symmetry leaves distinct, and misses further points near the edges by about 3 meV.", "The undoped values hang on the gap, and the coefficient above all on the assumption that electrons and holes have the same relaxation time.", "Each mass is that of one parabolic band with as many holes and the same conductivity or Seebeck coefficient. Those are of the holes alone, and count the undoped crystal's own among them.", "The values without an axis are for grains of all orientations side by side. In so low a symmetry the axes are the conductivity's principal ones, which are found anew at each doping and temperature.", "While one sign of carrier conducts, the coefficient depends on how the relaxation time changes with energy, and not on its length. The second set of values has scattering in proportion to the density of states, which in doped crystals missed measurements by more, nearly always falling short, and sometimes had the wrong sign.", "Doping only moves the Fermi level in the static crystal's bands, which is crude at 10²¹ per cm³. Phonon drag and polarons are left out, and whether the crystal can be so doped or so heated isn't calculated."], "caution": "Some of these results are doubtful; see the notes after them.", "values": {"net_doping_per_cm3": [1e+18, 1e+19, 1e+20, 1e+21], "seebeck_coefficient_microvolt_per_K": {"300 K": [108, 149, 68, 30], "600 K": [-14, 175, 131, 60], "900 K": [-23, 99, 180, 87]}, "seebeck_coefficient_with_scattering_by_density_of_states_microvolt_per_K": {"300 K": [-153, -3, 20, -2], "600 K": [-100, -143, 2, -4], "900 K": [-65, -103, -85, -4]}, "seebeck_coefficient_by_axis_microvolt_per_K": {"best conducting": {"300 K": [69, 142, 63, 29], "600 K": [-32, 159, 121, 56], "900 K": [-28, 78, 168, 81]}, "second": {"300 K": [138, 164, 69, 31], "600 K": [-3, 204, 132, 61], "900 K": [-23, 102, 184, 89]}, "third": {"300 K": [160, 145, 76, 32], "600 K": [9, 170, 143, 62], "900 K": [-15, 127, 193, 91]}}, "conductivity_over_relaxation_time_1e18_per_ohm_m_s": {"300 K": [0.35, 1.6, 9.6, 58], "600 K": [1.1, 1.5, 9.0, 56], "900 K": [2.1, 2.1, 8.3, 53]}, "conductivity_over_relaxation_time_by_axis_1e18_per_ohm_m_s": {"best conducting": {"300 K": [0.54, 2.2, 12, 64], "600 K": [1.7, 2.0, 11, 62], "900 K": [2.9, 2.8, 10, 58]}, "second": {"300 K": [0.26, 1.4, 9.2, 55], "600 K": [0.86, 1.3, 8.6, 54], "900 K": [1.8, 1.8, 7.9, 51]}, "third": {"300 K": [0.25, 1.2, 7.3, 54], "600 K": [0.81, 1.2, 7.2, 53], "900 K": [1.7, 1.7, 6.9, 50]}}, "undoped_seebeck_coefficient_microvolt_per_K": {"300 K": -62, "600 K": -45, "900 K": -36}, "undoped_seebeck_coefficient_with_scattering_by_density_of_states_microvolt_per_K": {"300 K": -146, "600 K": -86, "900 K": -59}, "undoped_seebeck_coefficient_by_axis_microvolt_per_K": {"best conducting": {"300 K": -82, "600 K": -53, "900 K": -38}, "second": {"300 K": -34, "600 K": -40, "900 K": -37}, "third": {"300 K": -34, "600 K": -33, "900 K": -31}}, "undoped_conductivity_over_relaxation_time_1e18_per_ohm_m_s": {"300 K": 0.37, "600 K": 1.2, "900 K": 2.2}, "undoped_conductivity_over_relaxation_time_by_axis_1e18_per_ohm_m_s": {"best conducting": {"300 K": 0.64, "600 K": 1.8, "900 K": 3.0}, "second": {"300 K": 0.24, "600 K": 0.93, "900 K": 1.9}, "third": {"300 K": 0.22, "600 K": 0.86, "900 K": 1.7}}, "undoped_carriers_of_each_sign_per_cm3": {"300 K": 3.7e+17, "600 K": 1.6e+18, "900 K": 4e+18}, "fermi_level_below_the_valence_band_top_eV": {"300 K": [-0.02, 0.05, 0.19, 0.48], "600 K": [-0.09, 0.0, 0.16, 0.47], "900 K": [-0.15, -0.07, 0.12, 0.45]}, "conductivity_mass_in_electron_masses": {"300 K": [0.14, 0.18, 0.29, 0.49], "600 K": [0.22, 0.24, 0.31, 0.5], "900 K": [0.29, 0.3, 0.35, 0.53]}, "seebeck_mass_in_electron_masses": {"300 K": [0.22, 0.29, 0.5, 1.0], "600 K": [0.37, 0.39, 0.55, 1.0], "900 K": [0.5, 0.51, 0.62, 1.0]}, "highest_power_factor_over_relaxation_time_1e10_W_per_m_K2_s": {"300 K": 5.3, "600 K": 20, "900 K": 40}, "doping_at_that_power_factor_per_cm3": {"300 K": 1e+21, "600 K": 1e+21, "900 K": 9e+20}, "seebeck_coefficient_at_that_power_factor_microvolt_per_K": {"300 K": 30, "600 K": 60, "900 K": 92}, "with_a_coefficient_of_at_least_100_microvolt_per_K": {"highest_power_factor_over_relaxation_time_1e10_W_per_m_K2_s": {"300 K": 4.1, "600 K": 17, "900 K": 39}, "doping_at_that_power_factor_per_cm3": {"300 K": 3e+19, "600 K": 2e+20, "900 K": 7e+20}, "seebeck_coefficient_at_that_power_factor_microvolt_per_K": {"300 K": 101, "600 K": 101, "900 K": 101}}, "gap_of_these_bands_eV": 0.04}, "structure": {"cell": {"a": 12.597, "b": 5.904, "c": 5.866, "beta": 117.13}, "sites": [["Hg", "4c", 0.1197, 0, 0.8523], ["Ge", "4c", 0.1238, 0.5125, 0.3762], ["As", "2a", 0, 0.2838, 0], ["As", "4c", 0.2516, 0.2648, 0.7274], ["P", "2b", 0, 0.7226, 0.5]], "relaxed_in": "r²SCAN+rVV10", "starting_structure": "a calculated one from the Open Quantum Materials Database"}, "ground_state": {"method": "r²SCAN+rVV10", "program": "dft", "energy_above_hull_meV_per_atom": 44, "magnetic_order": "none"}, "notes_on_the_results": {"notes": ["The bands are r²SCAN's, corrected by a fit to HSE06's own levels at 71 k-points. Near the edges the fit misses a point that is left out of it by about 25 meV, on average.", "The bands have a gap of 0.04 eV, against a gap of 0.03 eV in r²SCAN with spin–orbit coupling. A narrow gap or an overlap can change much with the method, and these results with it. HSE06 was made self-consistent on a thin k-mesh, which can widen a narrow gap by about 0.05 eV.", "Within 0.3 eV of their top, the valence bands have maxima at a point near k = (0.03, 0.03, −0.03) (one valley, in one spin–orbit branch) and at a point near k = (0.07, 0.01, −0.04) (one valley, in one spin–orbit branch, 0.04 eV lower). Here k is in the reciprocal axes of the conventional cell. Near the valence band's top the fit misses one of HSE06's own levels by 165 meV, so a valley there may be only the fit's, and the holes' masses and coefficients may be well off. Valleys with a barrier of under 15 meV between them count as one. Where the coupling parts the spins, a valley that is named for a point may lie beside it.", "If the real crystal has a gap, even HSE06 may leave it too narrow or closed, since the structure was relaxed without one, which can move the bonds that set it.", "The undoped crystal's own electrons and holes change the coefficient by 10 μV/K or more up to 10¹⁸ per cm³ at 300 K, up to 10¹⁹ at 600 K and up to 10¹⁹ at 900 K, and the second set's often at heavier doping and lower temperature too. Those values, of which some even have their sign reversed, hang on the gap, and on giving electrons and holes the same relaxation time.", "The highest power factor is sought among the dopings of 10¹⁷ to 10²¹ per cm³ that give the coefficient the carriers' own sign, and leave the Fermi level within 0.5 eV of the gap. At 300 and 600 K it is still rising at one of those limits. At 300, 600 and 900 K its coefficient is under 100 μV/K in size, so the carriers' own conduction of heat would leave a poor thermoelectric.", "The remaining notes are on the crystal's structure and ground state.", "The ground state's bands, in r²SCAN+rVV10, touch or overlap only slightly, and that functional can close a real gap."]}, "run_times": {"this_property": ["r²SCAN single point, 2 runs (8 atoms): 6 s (48 k-points) and 15 s (200 k-points) on 4 vCPUs (AMD EPYC).", "r²SCAN single point with band energies, 2 runs (8 atoms, 135 k-points): 12 s (bands at 173 k-points) and 45 s (bands at 1,058 k-points) on 16 vCPUs (AMD EPYC).", "r²SCAN single point with band energies, 3 runs (8 atoms, 135 k-points): from 17 s (bands at 16 k-points) to 21 s (bands at 26 k-points) on 4 vCPUs (AMD EPYC), summing to 57 s.", "r²SCAN+SOC single point with band energies, 12 runs (8 atoms, 96 k-points): from 14 s (bands at 4 k-points) to 42 s (bands at 89 k-points) on 16 vCPUs (AMD EPYC), summing to 5.2 min.", "Gaussian-process model of a hybrid's correction to the bands, 5 runs: 2 to 4 s each on 4 vCPUs (AMD EPYC), summing to 13 s.", "HSE06+SOC single point with band energies, 4 runs (8 atoms, 16 k-points, light settings): from 2.0 min (bands at 15 k-points) to 2.6 min (bands at 19 k-points) on 16 vCPUs (AMD EPYC), summing to 8.9 min.", "BoltzTraP2, band interpolation and Boltzmann transport (8 atoms, 10 bands, 619 irreducible k-points): 24 s on 4 vCPUs (AMD EPYC).", "BoltzTraP2, band interpolation and search for valleys (8 atoms, 10 bands, 619 irreducible k-points): 21 s on 4 vCPUs (AMD EPYC).", "Together these used 4.2 vCPU-hours."]}}